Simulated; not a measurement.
{"material": "amorphous SiO₂/largely crystalline HfO₂ with an oxide layer of 50% La and 50% Pm", "family": "dipole layers between amorphous silica and largely crystalline hafnia", "design": {"dopant": "La", "codopant": "Pm", "share": 50}, "added_cations_1e14_per_cm2": {"La": 3.63, "Pm": 3.63}, "method": "Learned potentials made this structure. NEP89 quenched the two films, and PET-MAD relaxed them, and then, with every mass set to 25 u, melted the middle of the stack at 5000 K, held it at 3200 K for 4.5 ps, cooled it to 1400 K in 9 ps and then to 100 K, and relaxed it. r²SCAN in our DFT code at 500 eV (PAW, Γ point, dipole correction) then relaxed it for up to 12 steps, towards 0.12 eV/Å. Atoms tagged 0 stayed where the potentials put them, and those tagged 2 moved as one body. The undoped stacks' and crystalline oxides' values were calculated beforehand in our DFT code, with the same PAW files. A threshold shift is the vacuum step of a blank, which is the same stack with a layer of HfO₂, less this stack's. The learned potential is poor for open 4f shells, so it melted La in place of Pm, and only the DFT relaxation tells the two apart. There Pm is trivalent, with its 4f electrons held in the core, so their levels are left out of the gap.", "check_against_measurements": "This method missed its check: for six elements, differences between mean shifts were 0.32 V off, where 0.25 was allowed and predicting no change gives 0.44. That supports a large change's direction, and not its size. The other quantities are unchecked. No measured shift was compared for Pm.", "limits": "There is no silicon channel, gate metal or fixed charge, and the layer was put at the interface by hand. The potentials have no explicit long-range electrostatics. PET-MAD's energies favour large dipoles more than r²SCAN's do, so it probably exaggerates differences between layers. The slab's free faces can set its gap. The melt's height is fixed by an assumed volume for each oxide, which the added thickness mostly repeats.", "note": "This is one small glass. Its step scatters from glass to glass by 0.6 to 1.2 V, depending on the layer, so only the mean of many is a prediction. A state's shares are as our DFT code divides it among the atoms, and another division would give other shares.", "caution": "Some of these results are doubtful; see the notes after them.", "zero_of_the_shifts": "The blank only adds HfO₂ to HfO₂, which should shift nothing, yet its vacuum step lies 0.26 ± 0.05 V from that of the stack with no layer, for an unknown cause. So the zero of these shifts is unsure by about that much, and those from the blank were mostly more negative than the measured ones.", "threshold_shift_of_all_cells_V": {"mean": -0.675, "standard_error": 0.064, "cells": 128, "mean_from_the_stack_with_no_layer": -0.411}, "r2SCAN": {"vacuum_step_hafnia_less_silica_eV": -1.606, "slab_gap_eV": 3.886, "highest_filled_state_shares": {"O": 0.94, "Si": 0.01, "Hf": 0.01, "Pm": 0.02, "La": 0.02}, "lowest_empty_state_shares": {"O": 0.39, "Si": 0.0, "Hf": 0.61, "Pm": 0.0, "La": 0.0}, "threshold_shift_V": 0.637, "largest_force_left_eV_per_angstrom": 0.078, "dopants": {"La": {"effective_coordination_number": 5.54, "oxygen_bond_angstrom": 2.435, "share_of_its_oxygens_on_Si": 0.55, "share_of_its_oxygens_on_Hf": 0.41}, "Pm": {"effective_coordination_number": 4.99, "oxygen_bond_angstrom": 2.364, "share_of_its_oxygens_on_Si": 0.56, "share_of_its_oxygens_on_Hf": 0.38}}, "Si_O_Si_bridges": 40, "oxygens_on_one_Si": 15, "O_O_bonds": 0}, "structure_from_the_learned_potentials": {"cell_angstrom": [10.5, 10.5, 30.0], "elements": "O O O Si O O Si O O Si Si Si O O Si Si O Si O Si O Si Si Si O O Si O Si O O O Si Si O O Si O O Si O O Si O O O O O O O O O O Si O Si Si O O Si O O O O O O O O Si O O O O Hf Hf O O O O O O O O Hf Hf O O Hf O O O Hf O O O O Hf Hf O O O O Hf O Hf O O O Hf O Hf Hf O O O O O Hf Hf Hf O O O Hf Hf O O Hf O Hf O O O Hf O Hf O O O O Hf O Hf O O Pm O La La O O O La O O O O O Pm O O Pm Pm La", "tags": "01101111001111000100001000001101110101111011110100001100111001111000101021211221222121121211111111222211122221221211122112212211122222112112221111111111111111111111", "positions_angstrom": [[9.99, 1.163, 5.657], [6.877, 0.824, 11.295], [8.662, 1.857, 12.916], [6.334, 0.602, 7.446], [10.445, 8.316, 9.619], [4.129, 5.808, 12.603], [5.189, 5.834, 13.864], [1.665, 0.479, 12.25], [8.33, 4.993, 8.149], [7.31, 4.896, 9.413], [10.444, 1.501, 9.569], [3.456, 8.413, 11.714], [7.264, 8.838, 10.491], [10.34, 2.549, 10.856], [10.016, 8.405, 8.037], [2.273, 7.023, 7.267], [2.165, 5.665, 6.368], [6.006, 7.873, 10.0], [5.89, 4.426, 8.733], [10.462, 2.546, 6.446], [2.137, 4.033, 8.438], [7.879, 7.685, 6.223], [2.557, 5.721, 12.263], [8.198, 4.75, 6.532], [9.816, 9.944, 7.536], [5.176, 10.099, 6.894], [4.969, 8.501, 7.116], [7.59, 0.715, 6.428], [7.918, 1.231, 14.232], [6.846, 6.445, 9.936], [8.616, 7.689, 7.661], [3.725, 1.672, 11.057], [9.97, 2.71, 12.437], [0.364, 7.198, 10.721], [2.608, 6.528, 8.792], [7.59, 4.122, 10.773], [9.007, 10.452, 6.211], [1.691, 5.588, 13.58], [2.549, 4.736, 10.956], [7.662, 10.438, 10.248], [3.364, 8.536, 13.294], [3.49, 7.952, 6.672], [9.882, 9.667, 15.163], [9.888, 7.188, 11.943], [9.217, 0.452, 9.96], [9.887, 8.072, 15.241], [8.546, 9.016, 5.46], [9.736, 4.235, 12.847], [6.987, 0.029, 8.811], [0.841, 7.789, 7.316], [8.214, 6.169, 5.689], [1.482, 3.083, 6.085], [0.698, 10.299, 14.488], [1.592, 0.965, 13.779], [6.249, 7.796, 6.378], [5.566, 3.624, 7.334], [1.949, 5.211, 9.52], [4.885, 7.834, 11.181], [1.432, 0.859, 9.696], [2.477, 4.132, 6.853], [10.492, 2.224, 8.028], [2.939, 1.284, 14.563], [3.09, 9.593, 10.689], [2.087, 7.233, 11.428], [4.405, 6.008, 15.252], [5.664, 2.043, 7.646], [4.088, 3.887, 6.706], [4.992, 8.235, 8.705], [2.533, 0.622, 10.892], [6.736, 4.058, 6.285], [0.458, 5.76, 9.928], [9.41, 3.754, 6.102], [3.556, 0.536, 22.527], [9.096, 0.524, 20.47], [2.144, 5.793, 23.012], [2.623, 4.014, 18.833], [2.751, 9.304, 20.736], [8.765, 2.294, 24.491], [8.767, 9.29, 24.492], [2.367, 5.789, 20.836], [1.029, 0.543, 22.726], [6.28, 4.044, 22.727], [0.707, 9.294, 24.538], [6.397, 6.083, 19.225], [10.06, 0.542, 24.119], [5.705, 2.051, 17.18], [10.231, 9.379, 20.524], [2.145, 9.293, 23.012], [9.815, 10.24, 16.691], [8.766, 5.794, 24.494], [1.208, 5.823, 16.68], [8.891, 3.814, 20.367], [7.583, 2.233, 20.878], [2.365, 2.359, 20.908], [7.93, 5.742, 20.642], [2.489, 0.951, 18.742], [6.606, 9.342, 18.759], [6.282, 2.152, 19.105], [8.808, 7.537, 22.534], [3.515, 9.291, 24.485], [8.808, 0.538, 22.535], [0.706, 2.294, 24.539], [3.612, 7.421, 20.408], [7.883, 7.698, 18.758], [1.398, 5.749, 18.648], [6.281, 0.545, 22.726], [3.555, 4.04, 22.528], [1.027, 4.043, 22.724], [4.808, 7.543, 24.113], [0.279, 2.788, 17.22], [7.396, 9.294, 23.019], [2.143, 2.294, 23.011], [7.647, 9.341, 20.83], [5.954, 2.293, 24.54], [4.929, 5.839, 20.709], [8.159, 3.134, 18.495], [10.169, 2.298, 20.774], [4.808, 0.542, 24.112], [10.06, 4.042, 24.118], [1.127, 2.521, 19.211], [4.859, 2.302, 20.598], [1.03, 7.542, 22.725], [6.281, 7.544, 22.728], [3.904, 4.096, 20.412], [4.808, 4.043, 24.112], [5.955, 5.793, 24.54], [0.049, 7.15, 19.195], [9.21, 1.6, 17.358], [2.7, 7.303, 18.646], [7.395, 2.294, 23.018], [3.513, 2.291, 24.482], [3.515, 5.794, 24.483], [0.708, 5.792, 24.538], [10.06, 7.542, 24.118], [6.283, 9.279, 16.832], [9.099, 7.743, 20.393], [3.557, 7.539, 22.527], [5.338, 7.873, 19.387], [7.833, 0.569, 18.755], [8.805, 4.041, 22.535], [7.396, 5.794, 23.02], [5.955, 9.295, 24.539], [3.587, 0.695, 20.384], [6.618, 5.87, 17.274], [2.78, 9.3, 16.571], [6.583, 3.928, 16.018], [0.05, 4.392, 19.444], [0.099, 4.382, 15.181], [5.644, 2.48, 11.977], [6.42, 6.912, 13.782], [0.636, 2.324, 13.588], [8.477, 10.201, 14.458], [8.146, 5.823, 12.498], [5.948, 4.367, 13.705], [10.404, 0.847, 18.874], [5.661, 4.13, 19.103], [6.32, 1.401, 14.169], [8.444, 2.145, 15.531], [2.501, 7.422, 15.264], [5.207, 0.223, 19.254], [8.48, 5.288, 15.172], [7.623, 7.444, 15.863], [4.463, 0.333, 16.055], [1.242, 9.364, 18.349]]}, "structure_after_r2SCAN": {"cell_angstrom": [10.5, 10.5, 30.0], "elements": "O O O Si O O Si O O Si Si Si O O Si Si O Si O Si O Si Si Si O O Si O Si O O O Si Si O O Si O O Si O O Si O O O O O O O O O O Si O Si Si O O Si O O O O O O O O Si O O O O Hf Hf O O O O O O O O Hf Hf O O Hf O O O Hf O O O O Hf Hf O O O O Hf O Hf O O O Hf O Hf Hf O O O O O Hf Hf Hf O O O Hf Hf O O Hf O Hf O O O Hf O Hf O O O O Hf O Hf O O Pm O La La O O O La O O O O O Pm O O Pm Pm La", "tags": "01101111001111000100001000001101110101111011110100001100111001111000101021211221222121121211111111222211122221221211122112212211122222112112221111111111111111111111", "positions_angstrom": [[9.99, 1.163, 5.657], [6.967, 0.746, 11.315], [8.525, 2.295, 12.73], [6.334, 0.602, 7.446], [10.468, 8.374, 9.605], [4.249, 5.873, 12.416], [5.331, 5.966, 13.634], [1.933, 0.836, 12.08], [8.33, 4.993, 8.149], [7.31, 4.896, 9.413], [10.492, 1.498, 9.531], [3.518, 8.529, 11.618], [7.371, 8.796, 10.408], [10.4, 2.585, 10.768], [10.016, 8.405, 8.037], [2.273, 7.023, 7.267], [2.165, 5.665, 6.368], [6.055, 7.894, 9.966], [5.89, 4.426, 8.733], [10.462, 2.546, 6.446], [2.137, 4.033, 8.438], [7.879, 7.685, 6.223], [2.659, 5.863, 12.177], [8.198, 4.75, 6.532], [9.816, 9.944, 7.536], [5.176, 10.099, 6.894], [4.969, 8.501, 7.116], [7.59, 0.715, 6.428], [7.891, 1.519, 14.026], [6.846, 6.43, 9.935], [8.616, 7.689, 7.661], [3.936, 1.754, 10.63], [9.997, 2.893, 12.309], [0.437, 7.282, 10.705], [2.608, 6.528, 8.792], [7.634, 4.102, 10.737], [9.007, 10.452, 6.211], [1.91, 5.859, 13.565], [2.514, 4.786, 10.962], [7.732, 10.411, 10.217], [3.44, 8.643, 13.194], [3.49, 7.952, 6.672], [9.965, 9.957, 14.876], [10.013, 7.317, 11.962], [9.272, 0.452, 9.935], [9.763, 8.399, 15.119], [8.546, 9.016, 5.46], [10.004, 4.46, 12.609], [6.987, 0.029, 8.811], [0.841, 7.789, 7.316], [8.214, 6.169, 5.689], [1.482, 3.083, 6.085], [0.849, 10.323, 14.132], [1.66, 1.153, 13.615], [6.249, 7.796, 6.378], [5.566, 3.624, 7.334], [1.924, 5.222, 9.508], [4.958, 7.95, 11.151], [1.49, 0.88, 9.563], [2.477, 4.132, 6.853], [10.492, 2.224, 8.028], [2.942, 1.589, 14.451], [3.147, 9.685, 10.586], [2.176, 7.332, 11.328], [4.651, 6.088, 15.089], [5.664, 2.043, 7.646], [4.088, 3.887, 6.706], [4.992, 8.235, 8.705], [2.692, 0.756, 10.668], [6.736, 4.058, 6.285], [0.456, 5.833, 9.912], [9.41, 3.754, 6.102], [3.746, 1.018, 22.114], [9.283, 0.988, 20.072], [2.334, 6.275, 22.599], [2.809, 4.479, 18.437], [2.936, 9.772, 20.314], [8.954, 2.776, 24.078], [8.956, 9.772, 24.08], [2.545, 6.267, 20.434], [1.218, 1.025, 22.313], [6.47, 4.526, 22.314], [0.896, 9.776, 24.125], [6.584, 6.564, 18.869], [10.25, 1.024, 23.706], [5.765, 2.512, 16.855], [10.41, 9.855, 20.159], [2.334, 9.775, 22.599], [10.05, 10.72, 16.315], [8.955, 6.276, 24.081], [1.385, 6.309, 16.367], [9.06, 4.28, 19.948], [7.765, 2.7, 20.477], [2.541, 2.827, 20.501], [8.124, 6.22, 20.261], [2.696, 1.428, 18.32], [6.795, 9.796, 18.337], [6.443, 2.596, 18.727], [8.998, 8.019, 22.121], [3.704, 9.772, 24.072], [8.998, 1.02, 22.122], [0.896, 2.776, 24.126], [3.805, 7.9, 19.99], [8.073, 8.171, 18.368], [1.576, 6.218, 18.322], [6.47, 1.027, 22.313], [3.745, 4.522, 22.116], [1.217, 4.525, 22.311], [4.998, 8.025, 23.7], [0.442, 3.235, 16.833], [7.586, 9.776, 22.606], [2.332, 2.776, 22.598], [7.83, 9.825, 20.428], [6.144, 2.775, 24.127], [5.101, 6.311, 20.32], [8.313, 3.602, 18.079], [10.34, 2.782, 20.369], [4.997, 1.024, 23.699], [10.25, 4.524, 23.705], [1.31, 2.984, 18.803], [5.029, 2.767, 20.202], [1.219, 8.024, 22.312], [6.471, 8.026, 22.315], [4.092, 4.562, 20.0], [4.998, 4.524, 23.7], [6.144, 6.274, 24.128], [0.268, 7.644, 18.852], [9.386, 2.029, 16.987], [2.942, 7.717, 18.217], [7.584, 2.776, 22.605], [3.703, 2.773, 24.069], [3.705, 6.276, 24.07], [0.898, 6.274, 24.125], [10.25, 8.024, 23.705], [6.409, 9.686, 16.426], [9.284, 8.226, 19.996], [3.747, 8.02, 22.114], [5.534, 8.353, 19.012], [8.014, 1.027, 18.344], [8.995, 4.523, 22.122], [7.585, 6.276, 22.607], [6.144, 9.777, 24.127], [3.766, 1.158, 19.969], [6.773, 6.346, 16.94], [3.049, 9.648, 16.263], [6.704, 4.381, 15.818], [0.214, 4.855, 19.034], [0.227, 4.824, 14.934], [5.78, 2.542, 11.742], [6.466, 7.136, 13.514], [0.526, 2.372, 13.515], [8.6, 10.552, 14.152], [8.235, 5.917, 12.378], [6.147, 4.541, 13.509], [10.599, 1.306, 18.504], [5.861, 4.598, 18.734], [6.282, 1.509, 13.987], [8.356, 2.474, 15.302], [2.912, 7.63, 15.199], [5.407, 0.661, 18.904], [8.548, 5.616, 14.856], [7.61, 7.831, 15.458], [4.613, 0.783, 15.755], [1.455, 9.825, 17.914]]}, "notes_on_the_results": {"known_limit": "Where our DFT code holds a lanthanide's 4f shell in the core, it uses pslibrary's PAW files with an added f projector. That projector was set by agreement with VASP, so a repeat in VASP isn't wholly independent. "}, "run_times": ["melt and quench of 2 cells with the learned potential PET-MAD, 64 runs (164 atoms): 2,078 to 4,706 s each on 4 vCPUs (AMD EPYC, Intel Xeon).", "r²SCAN relaxation in our DFT code, 128 runs (164 atoms): 149 to 1,070 s each on 16 vCPUs (AMD EPYC, Intel Xeon).", "HSE06 single point in our DFT code, 4 runs (164 atoms): 526 to 915 s each on 16 vCPUs (AMD EPYC, Intel Xeon)."]}